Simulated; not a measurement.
{"formula": "C15H6CuN7S", "space_group": "Pmn2_1", "property": "Bader charges", "method": {"name": "r²SCAN+rVV10, with Bader's analysis of the density", "program": "our DFT code", "known_error": "In our tests on over 100 crystals, our DFT code's and VASP's mean charges of an element differed by 0.01 e in the median, and by about 0.3 e at most, in perchlorates, where our DFT code's match a calculation with all the electrons."}, "notes": ["Sites are numbered by element in the order of the structure's list, and are given only where an element's atoms differ by 0.05 e or more.", "A Bader charge is not an oxidation state: in a salt it's usually smaller, and in an alloy it also counts how the atoms share the space.", "Our own script averages the atoms' charges, and gives any maximum of the density on a bond between two like atoms of a non-metal or metalloid to those atoms.", "The remaining notes are on the crystal's structure and ground state.", "r²SCAN+rVV10 puts Cu's and Ag's filled d levels too high, so such a compound's gap is typically 0.6 to 1.1 eV too narrow, and can close."], "structure": {"cell": {"a": 22.631, "b": 6.051, "c": 5.285}, "sites": [["Cu", "2a", 0, 0.0507, -0.0098], ["C", "2a", 0, 0.5704, 0.182], ["C", "4b", 0.0868, 0.9434, 0.6056], ["C", "4b", 0.1061, 0.2767, 0.7984], ["C", "4b", 0.1323, 0.9763, 0.4323], ["C", "4b", 0.1441, 0.8159, 0.2438], ["C", "4b", 0.153, 0.3221, 0.6385], ["C", "4b", 0.1662, 0.171, 0.4483], ["C", "4b", 0.2126, 0.2089, 0.2724], ["N", "2a", 0, 0.7546, 0.112], ["N", "4b", 0.0733, 0.0924, 0.7832], ["N", "4b", 0.154, 0.6876, 0.0876], ["N", "4b", 0.2492, 0.2369, 0.1236], ["H", "4b", 0.0607, 0.7933, 0.5997], ["H", "4b", 0.0943, 0.3922, 0.9464], ["H", "4b", 0.1787, 0.4715, 0.6628], ["S", "2a", 0, 0.3208, 0.3006]], "relaxed_in": "r²SCAN+rVV10", "starting_structure": "a measured one from the Crystallography Open Database"}, "values": {"mean_charges_e": {"Cu": 0.78, "C": 0.48, "N": -1.28, "H": 0.13, "S": 0.13}, "charges_of_unlike_sites_e": {"C1": 0.52, "C2": 0.61, "C3": 0.54, "C4": 0.13, "C5": 0.96, "C6": 0.04, "C7": 0.12, "C8": 0.97, "N1": -1.43, "N2": -1.31, "N3": -1.24, "N4": -1.23, "H1": 0.11, "H2": 0.13, "H3": 0.16}, "mean_basin_volumes_Å3": {"Cu": 13.2, "C": 10.0, "N": 19.2, "H": 5.9, "S": 27.5}}, "ground_state": {"method": "r²SCAN+rVV10", "program": "our DFT code", "energy_above_hull_meV_per_atom": 350, "magnetic_order": "none"}, "run_times": {"this_property": ["Our DFT code, r²SCAN+rVV10 single point with Bader charges (60 atoms, 60 k-points): 71 s on 16 vCPUs (AMD EPYC)."]}}